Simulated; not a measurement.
{"formula": "Lu1.8Bi0.2Sn2O7", "space_group": "Fd-3m", "property": "random alloy", "of": {"alloy": "(Lu1-xBix)2Sn2O7", "x": 0.1}, "method": {"name": "r²SCAN on a special quasirandom cell of 110 atoms, at 0 K and without the entropy of mixing; the gap is HSE06's without spin–orbit coupling, self-consistent on one k-point, plus what a dense mesh adds in the end members, and with degenerate band edges averaged", "program": "The DFT code, and icet 4.0 for the arrangement", "known_error": "In our tests on crystals other than halides to which it gave 4 to 6 eV, HSE06 missed 14 measured band gaps by 0.4 eV on average, nearly always too narrow, and 28 edges of absorption by as much, either way."}, "notes": ["In our tests two codes' mixing energies differed by up to 1.3 meV per atom, which here would be 0.08 eV in the interaction parameter.", "The cell holds only 2 Bi atoms, so it is a rough stand-in for a random alloy.", "The distances are means over each shared site's 8 nearest atoms.", "Coordinates of k are in the reciprocal axes of the conventional cell."], "caution": "Some of these results are doubtful; see the notes after them.", "values": {"band_gap_eV": 4.42, "band_gap_with_spin_orbit_eV": 4.37, "gap_type": null, "bowing_at_this_x_eV": null, "end_members_gaps_in_this_structure_eV": {"Lu2Sn2O7": 4.42, "Bi2Sn2O7": 3.83}, "mixing_energy_meV_per_atom": 0.2, "interaction_parameter_eV_per_shared_site": 0.011, "formation_energy_eV_per_atom": -2.674, "density_g_per_cm3": 8.5, "volume_Å3_per_atom": 12.54, "volume_above_vegards_law_percent": 0.0, "mean_nearest_neighbour_distances_Å": {"Lu–O": 2.4, "Bi–O": 2.5}}, "structure": {"origin_choice": 2, "cell": {"a": 10.333}, "sites": [[{"Lu": 0.9, "Bi": 0.1}, "16c", 0, 0, 0], ["Sn", "16d", 0.5, 0.5, 0.5], ["O", "8a", 0.125, 0.125, 0.125], ["O", "48f", 0.4108, 0.125, 0.125]], "relaxed_in": "r²SCAN", "starting_structure": "one between the relaxed Lu2Sn2O7 and Bi2Sn2O7, both begun in the structure of Lu2Sn2O7, which is a calculated one from the Materials Project"}, "ground_state": {"method": "r²SCAN", "program": "dft", "energy_above_hull_meV_per_atom": 2}, "notes_on_the_results": {"notes": ["The valence top has only 21% of its weight near k = (0.67, 0.67, 0). So the gap is neither direct nor indirect, and may be that of an impurity level within Lu2Sn2O7's gap.", "The gap with spin–orbit coupling is HSE06's, less the 0.05 eV that the coupling takes from r²SCAN's gap in this cell.", "The bowing has no value, since a band edge is unlike the end members'. Taken as they stand, the gaps would give 1.63 eV.", "That figure is of the gap from near k = (0.67, 0.67, 0) to Γ, which is 4.65 eV in Lu2Sn2O7 and 3.86 in Bi2Sn2O7.", "By a learned potential, Bi2Sn2O7 would distort in this structure and gain 19 meV per atom. Its energy and volume leave that out, while the alloy's cell was free to distort, so the mixing energy may be too low, and the departure from Vegard's law may be the distortion's.", "The structure is the supercell's average, in Lu2Sn2O7's symmetry, and the atoms lie up to 0.16 Å from its sites. A learned potential took the relaxation's first steps, and DFT finished it.", "The formation energy is relative to hcp Lu (ferromagnetic in r²SCAN, unlike the real metal; the moments lower that metal by about 25 meV per Lu atom), rhombohedral Bi, grey Sn and O₂ molecules."]}, "run_times": {"this_property": ["r²SCAN single point, 3 runs (22 atoms): from 4 s (3×3×3 k-mesh) to 10 s (4×4×4 k-mesh, spin-polarised) on 4 vCPUs (AMD EPYC), summing to 20 s.", "r²SCAN relaxation (22 atoms, 4×4×4 k-mesh, 4 steps): 8 s on 4 vCPUs (AMD EPYC).", "r²SCAN single point with band energies, 2 runs (22 atoms, 4×4×4 k-mesh): 5 s (bands at 2 k-points) and 8 s (bands at 20 k-points) on 4 vCPUs (AMD EPYC).", "r²SCAN+SOC single point with band energies (22 atoms, 3×3×3 k-mesh, bands at 6 k-points): 6 s on 16 vCPUs (AMD EPYC).", "The learned potential PET-MAD, first guess at the structure, which DFT may not use (22 atoms): 17 s on 4 vCPUs (AMD EPYC).", "r²SCAN single point, 5 runs (22 atoms): from 10 s (3×3×3 k-mesh, spin-polarised) to 18 s (40 k-points) on 4 vCPUs (AMD EPYC), summing to 70 s.", "r²SCAN relaxation, 3 runs (22 atoms, 3×3×3 k-mesh): from 8 s (2 steps) to 13 s (6 steps) on 4 vCPUs (AMD EPYC), summing to 33 s.", "r²SCAN relaxation (110 atoms, 2×2×2 k-mesh, 4 steps): 73 s on 16 vCPUs (AMD EPYC).", "r²SCAN single point with band energies, 5 runs (22 atoms): from 8 s (3×3×3 k-mesh, bands at 6 k-points) to 14 s (3×3×3 k-mesh, bands at 21 k-points) on 4 vCPUs (AMD EPYC), summing to 50 s.", "r²SCAN single point with band energies (110 atoms, 1 k-point, bands at 20 k-points): 2.1 min on 16 vCPUs (AMD EPYC).", "The learned potential PET-MAD, relaxations of the shaken end members, with the choice of their supercell (110 atoms): 2.7 min on 4 vCPUs (AMD EPYC).", "HSE06 single point with band energies, 4 runs (22 atoms, bands at 4 k-points): from 15 s (16 k-points) to 33 s (5 k-points) on 16 vCPUs (AMD EPYC), summing to 1.8 min.", "icet and the learned potential PET-MAD, search for a special quasirandom structure, and its relaxation to start DFT from (110 atoms): 43 s on 4 vCPUs (Intel Xeon).", "r²SCAN+SOC single point with band energies, 2 runs (22 atoms, 5 k-points, bands at 4 k-points): 23 to 24 s each on 4 vCPUs (AMD EPYC).", "r²SCAN+SOC single point with band energies (110 atoms, 1 k-point, bands at 2 k-points): 1.8 min on 16 vCPUs (AMD EPYC).", "HSE06 single point with unfolded bands (110 atoms, 1 k-point, bands at 4 k-points): 47 min on 16 vCPUs (AMD EPYC).", "Together these used 15 vCPU-hours.", "Of these, the runs added for a random alloy's supercell (methods run: r²SCAN, a learned potential, HSE06, r²SCAN+SOC) used 15 vCPU-hours.", "A calculation may also rest on runs that weren't added for it.", "Its runs, timed or not, include those on its pure end members."]}}